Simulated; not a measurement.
{"formula": "RbMgTiF6", "space_group": "Imma", "property": "magnetic ground state among collinear orders", "method": {"name": "r²SCAN+U (U = 1.4 eV on Ti)", "program": "dft", "known_error": "On oxides and halides with a U in our tests, it told rightly whether a magnet has a net moment or is an antiferromagnet in 158 of 184, missed measured ordered moments by 0.3 μB on average, and gave an order to 10 of 11 that really have none. Its competing phases and elements may have used any of our builds. Put on one zero, their energies agreed within 0.13 meV per atom in nine of ten, but about one magnetic run in fifty ended in another state."}, "notes": ["The moments are spins alone, and a site's is that within a sphere whose radius is about 0.4 of its atom's shortest bond.", "In our tests on five chlorides and bromides, the gap in r²SCAN with a U was up to 1.5 eV too narrow. We have tested no fluoride, whose gap may be several eV too narrow.", "A U can give moments to a compound with one d electron that really has none, as it does the metal SrVO₃, and VO₂, whose ions really pair."], "caution": "Some of these results are doubtful; see the notes after them.", "values": {"magnetic_order": "ferromagnetic", "kind_of_order_is_decided_in_this_method": false, "net_moment_μB_per_formula_unit": 1.0, "magnetisation_T": 0.084, "site_moments_μB": {"Ti": 0.72}, "list_of_orders": [{"order": "spins opposed in none of the Ti–Ti pairs at 3.69 Å, all at 6.31 Å and none at 7.29 Å", "energy_meV_per_magnetic_atom": 0.0}, {"order": "parallel spins", "energy_meV_per_magnetic_atom": 0}, {"order": "spins opposed in none of the Ti–Ti pairs at 3.69 Å, half at 6.31 Å and all at 7.29 Å", "energy_meV_per_magnetic_atom": 0.0}, {"order": "spins opposed in half of the Ti–Ti pairs at 3.69 Å, half at 6.31 Å and none at 7.29 Å", "energy_meV_per_magnetic_atom": 1.0}, {"order": "spins opposed in all of the Ti–Ti pairs at 3.69 Å, 1/4 at 6.31 Å and half at 7.29 Å", "energy_meV_per_magnetic_atom": 2.0}]}, "structure": {"cell": {"a": 7.286, "b": 7.382, "c": 10.301}, "sites": [["Rb", "4e", 0, 0.25, 0.5968], ["Mg", "4c", 0.25, 0.25, 0.25], ["Ti", "4a", 0, 0, 0], ["F", "4e", 0, 0.25, 0.3123], ["F", "4e", 0, 0.25, 0.9204], ["F", "16j", 0.1994, 0.0571, 0.1198]], "relaxed_in": "r²SCAN+U (U = 1.4 eV on Ti)", "starting_structure": "a calculated one from the Alexandria database"}, "ground_state": {"method": "r²SCAN+U", "program": "dft", "energy_above_hull_meV_per_atom": 13}, "notes_on_the_results": {"notes": ["By their coarse meshes of k-points, the list's energies can be several meV off.", "The magnetic order is undecided, since the lowest states are too close to rank with confidence. One of them has opposed spins and no net moment, and the values are for another.", "This is the lowest state found from 11 collinear starts. The list's distances and energies, per Ti, are from rougher runs with fewer k-points, on the structure relaxed from parallel spins. With the full k-points, and relaxed only where that promised a gain, the best other state lies within 0.1 meV per Ti of it. In the rougher runs, an opposed order at +2.0 meV per Ti has a gap in r²SCAN+U that is 0.15 eV wider than parallel spins'. The list leaves out further states, from +1.0 up.", "The electrons with a U may settle in several states, and this is the lowest that a search found in this cell."]}}